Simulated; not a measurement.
{"formula": "Y2Se3", "space_group": "Fddd", "property": "point defect", "of": {"defect": "F on Se's site", "site": ["Se", "32h", 0.1178, 0.3729, 0.2063]}, "method": {"name": "DD-RSH-CAM supercell at one k-point, with the atoms held where r²SCAN+rVV10 left them after a search in PBEsol, and corrected for its size", "program": "VASP 6.6.1, with our DFT code for the band gap and the permittivities, and pydefect 0.10.1 for the correction", "known_error": "Seventeen donors' levels were 0.19 eV from measured ones on average, but the six deeper than 0.1 eV were 0.4 off and the worst 1.7."}, "notes": ["Charges from +1 to −1 were calculated, in a supercell of 60 atoms whose images lie 11.5 Å apart. There, at one mean-value k-point, away from Γ, VASP relaxed twelve defect structures with PBEsol, and then, with r²SCAN+rVV10, the best at each charge that the defect held. A relaxation stops, often at its first step in the second functional, once it is predicted to gain under 4 meV more in the first or 8 meV in the second, and that gain is counted. One that runs out of steps may have up to 50 meV left. The size correction (after Kumagai and Oba) uses a static permittivity of 14.3 to 15.1 by axis. Of two sites it is on the one that is lowest at a charge of +1, by 0.02 eV in PBEsol. Its other charges were started only there, and on another site its levels may differ.", "Only the nearest neighbours are listed, so longer bonds may be left out.", "A shallow level's depth isn't the hybrid's own, since the model takes its mass and permittivity from the study in r²SCAN.", "The remaining notes are on the crystal's structure and ground state.", "The gap in r²SCAN+rVV10 is typically 20 to 30% too narrow, by our tests."], "caution": "Some of these results are doubtful; see the notes after them.", "structure": {"origin_choice": 2, "cell": {"a": 8.176, "b": 11.46, "c": 24.404}, "sites": [["Y", "16g", 0.125, 0.125, 0.0409], ["Y", "16g", 0.125, 0.125, 0.3779], ["Se", "16e", 0.368, 0.125, 0.125], ["Se", "32h", 0.1178, 0.3729, 0.2063]], "relaxed_in": "r²SCAN+rVV10", "starting_structure": "a calculated one from the Materials Project"}, "values": {"host_band_gap_eV": 2.43, "stable_charges": [1, 0], "transition_levels": [{"charges": "+1/0", "above_valence_band_eV": 2.4, "below_conduction_band_eV": 0.03, "kind": "shallow donor"}]}, "ground_state": {"method": "r²SCAN+rVV10", "program": "our DFT code", "energy_above_hull_meV_per_atom": 0, "magnetic_order": "none"}, "notes_on_the_results": {"notes": ["VASP then ran DD-RSH-CAM on two of the defect's structures and on the perfect cell, with the atoms held. Those are the states that were stable in r²SCAN or might become so, and the hybrid hasn't tested any other charge. The valence-band top is the perfect cell's highest level, moved by r²SCAN's step from its k-point to the true top, and the gap of 2.4 eV is DD-RSH-CAM's by our DFT code. DD-RSH-CAM's share of exact exchange falls from 100% at short range to 16% at long range, which is the inverse of the crystal's electronic permittivity, and is half way between at 0.4 Å.", "As the Fermi level rises through the gap, the defect's charge goes from +1 to 0. (+1/0) is shallow: no deeper state of its electron was found, and a hydrogen-like model with a calculated band mass of 0.46 free-electron masses binds it by roughly 0.028 eV. No negative state was found to be stable in the gap.", "Counting from the valence-band top, the study from r²SCAN+rVV10's energies, in HSE06's gap of 2.1 eV, has (+1/0) shallow, about 0.028 eV from the conduction-band bottom by a hydrogen-like model.", "At a charge of +1, it has 3 Y at 2.39 to 2.46 Å, where Se had 4 Y at 2.85 Å (of which 1 Y is now 3.79 Å away), and lies 0.8 Å off the site.", "In DD-RSH-CAM some of the charge is in a band at a charge of 0, so that state is left out.", "At a charge of −1 the extra electrons spread widely from each of the search's usual starting structures that settled in PBEsol, whose conduction band lies too low. So four distorted starting structures were relaxed again at a k-point where that band lies 0.25 eV higher. None gave a settled structure with those electrons localised in the gap. A DX centre isn't ruled out.", "These further numbers aren't settled. A state at a charge of 0 isn't counted, since some of the charge is in a band. If it is counted, then by DD-RSH-CAM's own states, at +1 and 0, (+1/0) lies 0.13 eV inside the conduction band. The energy of so spread an electron depends on the cell. At its one k-point, the perfect crystal's lowest empty level lies 0.44 eV above the conduction-band bottom, and the electron gains up to 0.24 eV by exchange with itself."]}, "run_times": {"this_property": ["Our DFT code, r²SCAN DFPT permittivity and Born charges with their ground state (20 atoms, 32 k-points, further k-points of its own for the field's response): 87 s on 16 vCPUs (AMD EPYC).", "Our DFT code, RPA@r²SCAN dielectric matrix at one q-point with its ground state (20 atoms, 2 k-points, 2,385 empty bands, 100 eV screening cutoff): 1.7 min on 16 vCPUs (AMD EPYC).", "Our DFT code, DD-RSH-CAM single point (20 atoms, 25 k-points): 2.8 min on 32 vCPUs (AMD EPYC).", "Our DFT code, DD-RSH-CAM's screened stand-in single point with band energies (20 atoms, 25 k-points, bands at 1 k-point): 3.0 min on 32 vCPUs (AMD EPYC).", "Our DFT code, r²SCAN single point (20 atoms, 25 k-points): 19 s on 4 vCPUs (AMD EPYC).", "Our DFT code, r²SCAN single point (20 atoms, 96 k-points): 13 s on 16 vCPUs (AMD EPYC).", "Our DFT code, r²SCAN single point with band energies (20 atoms, 25 k-points, bands at 33 k-points): 14 s on 16 vCPUs (AMD EPYC).", "Our DFT code, r²SCAN single point with band energies (20 atoms, 25 k-points, bands at 8 k-points): 22 s on 4 vCPUs (AMD EPYC).", "Our DFT code, HSE06 single point with band energies (20 atoms, 25 k-points, bands at 1 k-point): 2.8 min on 32 vCPUs (AMD EPYC).", "Our DFT code, r²SCAN single point with band energies (20 atoms, 32 k-points, bands at 4 k-points): 20 s on 4 vCPUs (AMD EPYC).", "Our DFT code, r²SCAN DFPT Γ-point phonons, permittivity and Born charges with their ground state (20 atoms, 32 k-points, further k-points of its own for the field's response): 2.4 min on 16 vCPUs (AMD EPYC).", "pydefect, finite-size charge corrections, 11 runs: 2 to 3 s each on 4 vCPUs (AMD EPYC), summing to 24 s.", "Its runs, timed or not, include those on the perfect crystal, and the semilocal search for the defect's structures."]}}